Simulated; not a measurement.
{"formula": "Y4BiPSe2", "space_group": "P2/m", "property": "plasma frequency and Fermi velocity", "method": {"name": "r²SCAN+rVV10", "program": "The DFT code and BoltzTraP2 26.3.1", "known_error": "In our tests on 28 metals, its plasma frequencies missed the measured ones by 13% in the median and were mostly too high, most of all in the magnets Fe and FeSn, at 1.7 and 2.6 times the measured."}, "notes": ["BoltzTraP2 interpolated the bands from 5832 irreducible k-points. The sums over the Fermi surface are at 300 K, without spin–orbit coupling. The plasma frequency is Drude's, unscreened. All electrons are taken to have one mean free path λ, which isn't calculated. Correlations that make electrons heavier are left out."], "structure": {"cell": {"a": 7.141, "b": 4.135, "c": 7.27, "beta": 109.36}, "sites": [["Y", "2m", 0.2394, 0, 0.728], ["Y", "2n", 0.2528, 0.5, 0.2727], ["Bi", "1a", 0, 0, 0], ["P", "1f", 0, 0.5, 0.5], ["Se", "1e", 0.5, 0.5, 0], ["Se", "1g", 0.5, 0, 0.5]], "relaxed_in": "r²SCAN+rVV10", "starting_structure": "a calculated one from the Alexandria database"}, "values": {"plasma_frequency_eV": 3.92, "rms_fermi_velocity_1e5_m_per_s": 6.28, "resistivity_times_mean_free_path_1e-16_ohm_m2": 20.9, "lowest_plasma_frequency_eV": 3.28, "highest_plasma_frequency_eV": 4.31, "resistivity_times_mean_free_path_along_best_axis_1e-16_ohm_m2": 17.6, "resistivity_times_mean_free_path_along_worst_axis_1e-16_ohm_m2": 29.2}, "ground_state": {"method": "r²SCAN+rVV10", "program": "dft", "energy_above_hull_meV_per_atom": 63, "magnetic_order": "none"}, "notes_on_the_results": {"notes": ["The plasma frequency is 4.31 eV along a, 4.09 along b and 3.28 normal to the ab plane, with a root mean square of 3.92. On their own k-mesh, these sums have 0.38 states per eV and atom at the Fermi level.", "The resistivity times λ is 17.6 × 10⁻¹⁶ Ω m² along a, 19.1 along b and 29.2 normal to the ab plane, with a harmonic mean of 20.9."]}, "run_times": {"this_property": ["r²SCAN+rVV10 single point with band energies, 11 runs (8 atoms, 240 k-points): from 10 s (bands at 113 k-points) to 43 s (bands at 2,124 k-points) on 16 vCPUs, summing to 3.9 min.", "BoltzTraP2, band interpolation and Boltzmann transport, 4 runs (8 atoms, 4 bands): from 4 s (113 irreducible k-points) to 19 s (2,124 irreducible k-points) on 4 vCPUs (Intel Xeon), summing to 33 s.", "BoltzTraP2, band interpolation and Boltzmann transport (8 atoms, 4 bands, 5,832 irreducible k-points): 83 s on 32 vCPUs (Intel Xeon).", "Together these used 1.8 vCPU-hours."]}}